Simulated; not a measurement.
{"series": "Core levels after adsorption of Pt(MeCp)Me3 on the bare nonpolar faces of hexagonal semiconductors", "what_changes": "the compound", "about": "These values are gathered from the members' own records, and the series may have further members that aren't given here. A pair of members is compared in the methods that have both. The methods disagree on it if two put it in opposite orders, each by more than any stated margin, and it's otherwise too close to tell if one is within that margin. Signs are counted likewise. A percentage is null where the mean size is within the margin. Agreement between methods doesn't show that they're right.", "quantities": [{"quantity": "Pt 4f7/2 binding energy from the clean face's vacuum level, in eV", "methods_and_checks": ["Plane-wave PAW DFT in VASP 6.6.1, as the difference of total energies with and without a core hole, corrected on a surface for the hole's periodic images. Each functional takes the same structure, which r²SCAN+rVV10 in our DFT code relaxed, mostly from a learned potential's proposal. Each element's binding energies are tied to one measured line, so the functionals' agreement on their size shows little, and it's their changes between members that test them. The runs have a frozen core, and on our test molecules r²SCAN's 2p shifts of Al, Si, P and S were on average 6 to 7% larger than all-electron PySCF's, by up to 0.6 eV, and some metals' were off by as large a share or more. A small shift whose initial- and final-state parts nearly cancel can be off by a larger one. A member with unlike atoms of an element gives the sort that its note names. Unless the quantity names an element, that atom can be of another element from one member to the next, as the one that binds comes first. Outside metals each face has its own zero, its vacuum level, so a change of binding energy between faces includes that of their potentials, and spectra wouldn't show it as it stands. Members can differ in their site and coverage, and their own records have the known errors."], "members": [{"member": "bare AlN(10-10)", "note": "4f7/2 of Pt in Pt(MeCp)Me3, bonded to 3 C, and to 2 N of the surface; its own record has a doubt; its sort is unchecked against measurements", "r²SCAN": 78.88, "HSE06": 78.96, "PBEsol": 78.49}, {"member": "bare GaN(10-10)", "note": "4f7/2 of Pt in Pt(MeCp)Me3, bonded to 4 C, and to N of the surface; its own record has a doubt; its sort is unchecked against measurements", "r²SCAN": 78.67, "HSE06": 78.7, "PBEsol": 78.3}], "agreement": {"margin": 0.1, "all methods": {"on_each_member's_sign": {"agree": 2, "disagree": 0}, "on_each_pair's_order": {"agree": 1, "disagree": 0}}, "HSE06 against r²SCAN": {"on_each_member's_sign": {"agree": 2, "disagree": 0}, "on_each_pair's_order": {"agree": 1, "disagree": 0}, "mean_difference": 0.055, "mean_absolute_difference_as_percent_of_the_mean_size": 0.1, "mean_absolute_difference_in_changes_between_members_as_percent_of_their_mean_size": 23.8}, "PBEsol against r²SCAN": {"on_each_member's_sign": {"agree": 2, "disagree": 0}, "on_each_pair's_order": {"agree": 1, "disagree": 0}, "mean_difference": -0.38, "mean_absolute_difference_as_percent_of_the_mean_size": 0.5, "mean_absolute_difference_in_changes_between_members_as_percent_of_their_mean_size": 9.5}}}, {"quantity": "shift from free Pt(MeCp)Me3's Pt bonded to 8 C, in eV", "methods_and_checks": ["Plane-wave PAW DFT in VASP 6.6.1, as the difference of total energies with and without a core hole, corrected on a surface for the hole's periodic images. Each functional takes the same structure, which r²SCAN+rVV10 in our DFT code relaxed, mostly from a learned potential's proposal. Each element's binding energies are tied to one measured line, so the functionals' agreement on their size shows little, and it's their changes between members that test them. The runs have a frozen core, and on our test molecules r²SCAN's 2p shifts of Al, Si, P and S were on average 6 to 7% larger than all-electron PySCF's, by up to 0.6 eV, and some metals' were off by as large a share or more. A small shift whose initial- and final-state parts nearly cancel can be off by a larger one. A member with unlike atoms of an element gives the sort that its note names. Unless the quantity names an element, that atom can be of another element from one member to the next, as the one that binds comes first. Outside metals each face has its own zero, its vacuum level, so a change of binding energy between faces includes that of their potentials, and spectra wouldn't show it as it stands. Members can differ in their site and coverage, and their own records have the known errors."], "members": [{"member": "bare AlN(10-10)", "note": "4f7/2 of Pt in Pt(MeCp)Me3, bonded to 3 C, and to 2 N of the surface; counted from free Pt(MeCp)Me3's Pt bonded to 8 C; its own record has a doubt; its sort is unchecked against measurements", "r²SCAN": -0.11, "HSE06": -0.04, "PBEsol": -0.21}, {"member": "bare GaN(10-10)", "note": "4f7/2 of Pt in Pt(MeCp)Me3, bonded to 4 C, and to N of the surface; counted from free Pt(MeCp)Me3's Pt bonded to 8 C; its own record has a doubt; its sort is unchecked against measurements", "r²SCAN": -0.32, "HSE06": -0.3, "PBEsol": -0.41}], "agreement": {"margin": 0.1, "all methods": {"on_each_member's_sign": {"agree": 1, "disagree": 0, "too_close_to_tell": 1}, "on_each_pair's_order": {"agree": 1, "disagree": 0}}, "HSE06 against r²SCAN": {"on_each_member's_sign": {"agree": 1, "disagree": 0, "too_close_to_tell": 1}, "on_each_pair's_order": {"agree": 1, "disagree": 0}, "mean_difference": 0.045, "mean_absolute_difference_as_percent_of_the_mean_size": 20.9, "mean_absolute_difference_in_changes_between_members_as_percent_of_their_mean_size": 23.8}, "PBEsol against r²SCAN": {"on_each_member's_sign": {"agree": 2, "disagree": 0}, "on_each_pair's_order": {"agree": 1, "disagree": 0}, "mean_difference": -0.095, "mean_absolute_difference_as_percent_of_the_mean_size": 44.2, "mean_absolute_difference_in_changes_between_members_as_percent_of_their_mean_size": 4.8}}}, {"quantity": "C 1s binding energy from the clean face's vacuum level, in eV", "methods_and_checks": ["Plane-wave PAW DFT in VASP 6.6.1, as the difference of total energies with and without a core hole, corrected on a surface for the hole's periodic images. Each functional takes the same structure, which r²SCAN+rVV10 in our DFT code relaxed, mostly from a learned potential's proposal. Each element's binding energies are tied to one measured line, so the functionals' agreement on their size shows little, and it's their changes between members that test them. The runs have a frozen core, and on our test molecules r²SCAN's 2p shifts of Al, Si, P and S were on average 6 to 7% larger than all-electron PySCF's, by up to 0.6 eV, and some metals' were off by as large a share or more. A small shift whose initial- and final-state parts nearly cancel can be off by a larger one. A member with unlike atoms of an element gives the sort that its note names. Unless the quantity names an element, that atom can be of another element from one member to the next, as the one that binds comes first. Outside metals each face has its own zero, its vacuum level, so a change of binding energy between faces includes that of their potentials, and spectra wouldn't show it as it stands. Members can differ in their site and coverage, and their own records have the known errors."], "members": [{"member": "bare AlN(10-10)", "note": "1s of C in Pt(MeCp)Me3, bonded to H and 2 C, and to Al of the surface; the mean of 1 at 289.04 and 1 at 289.24 in r²SCAN; its own record has a doubt; its sort is unchecked against measurements", "r²SCAN": 289.14, "HSE06": 289.17, "PBEsol": 289.26}, {"member": "bare GaN(10-10)", "note": "1s of C in Pt(MeCp)Me3, bonded to H and 2 C, and to Ga of the surface; its own record has a doubt; its sort is unchecked against measurements", "r²SCAN": 289.03, "HSE06": 289.01, "PBEsol": 289.14}], "agreement": {"margin": 0.1, "all methods": {"on_each_member's_sign": {"agree": 2, "disagree": 0}, "on_each_pair's_order": {"agree": 1, "disagree": 0}}, "HSE06 against r²SCAN": {"on_each_member's_sign": {"agree": 2, "disagree": 0}, "on_each_pair's_order": {"agree": 1, "disagree": 0}, "mean_difference": 0.005, "mean_absolute_difference_as_percent_of_the_mean_size": 0.0, "mean_absolute_difference_in_changes_between_members_as_percent_of_their_mean_size": 45.5}, "PBEsol against r²SCAN": {"on_each_member's_sign": {"agree": 2, "disagree": 0}, "on_each_pair's_order": {"agree": 1, "disagree": 0}, "mean_difference": 0.115, "mean_absolute_difference_as_percent_of_the_mean_size": 0.0, "mean_absolute_difference_in_changes_between_members_as_percent_of_their_mean_size": 9.1}}}, {"quantity": "shift from free Pt(MeCp)Me3's C bonded to H, 2 C and Pt, in eV", "methods_and_checks": ["Plane-wave PAW DFT in VASP 6.6.1, as the difference of total energies with and without a core hole, corrected on a surface for the hole's periodic images. Each functional takes the same structure, which r²SCAN+rVV10 in our DFT code relaxed, mostly from a learned potential's proposal. Each element's binding energies are tied to one measured line, so the functionals' agreement on their size shows little, and it's their changes between members that test them. The runs have a frozen core, and on our test molecules r²SCAN's 2p shifts of Al, Si, P and S were on average 6 to 7% larger than all-electron PySCF's, by up to 0.6 eV, and some metals' were off by as large a share or more. A small shift whose initial- and final-state parts nearly cancel can be off by a larger one. A member with unlike atoms of an element gives the sort that its note names. Unless the quantity names an element, that atom can be of another element from one member to the next, as the one that binds comes first. Outside metals each face has its own zero, its vacuum level, so a change of binding energy between faces includes that of their potentials, and spectra wouldn't show it as it stands. Members can differ in their site and coverage, and their own records have the known errors."], "members": [{"member": "bare AlN(10-10)", "note": "1s of C in Pt(MeCp)Me3, bonded to H and 2 C, and to Al of the surface; the mean of 1 at -1.15 and 1 at -0.77 in r²SCAN; counted from free Pt(MeCp)Me3's C bonded to H, 2 C and Pt (the one at 290.20 eV in r²SCAN, 1.41, 1.43 and 2.33 Å from its heavy neighbours) and free Pt(MeCp)Me3's C bonded to H, 2 C and Pt (the one at 290.01 eV in r²SCAN, 1.42, 1.43 and 2.33 Å from its heavy neighbours); its own record has a doubt; its sort is unchecked against measurements", "r²SCAN": -0.96, "HSE06": -1.03, "PBEsol": -0.97}, {"member": "bare GaN(10-10)", "note": "1s of C in Pt(MeCp)Me3, bonded to H and 2 C, and to Ga of the surface; counted from free Pt(MeCp)Me3's C bonded to H, 2 C and Pt (the one at 290.27 eV in r²SCAN, 1.41, 1.43 and 2.33 Å from its heavy neighbours); its own record has a doubt; its sort is unchecked against measurements", "r²SCAN": -1.24, "HSE06": -1.35, "PBEsol": -1.24}], "agreement": {"margin": 0.1, "all methods": {"on_each_member's_sign": {"agree": 2, "disagree": 0}, "on_each_pair's_order": {"agree": 1, "disagree": 0}}, "HSE06 against r²SCAN": {"on_each_member's_sign": {"agree": 2, "disagree": 0}, "on_each_pair's_order": {"agree": 1, "disagree": 0}, "mean_difference": -0.09, "mean_absolute_difference_as_percent_of_the_mean_size": 8.2, "mean_absolute_difference_in_changes_between_members_as_percent_of_their_mean_size": 14.3}, "PBEsol against r²SCAN": {"on_each_member's_sign": {"agree": 2, "disagree": 0}, "on_each_pair's_order": {"agree": 1, "disagree": 0}, "mean_difference": -0.005, "mean_absolute_difference_as_percent_of_the_mean_size": 0.5, "mean_absolute_difference_in_changes_between_members_as_percent_of_their_mean_size": 3.6}}}, {"quantity": "shift from free Pt(MeCp)Me3's C bonded to 3 H and Pt, in eV", "methods_and_checks": ["Plane-wave PAW DFT in VASP 6.6.1, as the difference of total energies with and without a core hole, corrected on a surface for the hole's periodic images. Each functional takes the same structure, which r²SCAN+rVV10 in our DFT code relaxed, mostly from a learned potential's proposal. Each element's binding energies are tied to one measured line, so the functionals' agreement on their size shows little, and it's their changes between members that test them. The runs have a frozen core, and on our test molecules r²SCAN's 2p shifts of Al, Si, P and S were on average 6 to 7% larger than all-electron PySCF's, by up to 0.6 eV, and some metals' were off by as large a share or more. A small shift whose initial- and final-state parts nearly cancel can be off by a larger one. A member with unlike atoms of an element gives the sort that its note names. Unless the quantity names an element, that atom can be of another element from one member to the next, as the one that binds comes first. Outside metals each face has its own zero, its vacuum level, so a change of binding energy between faces includes that of their potentials, and spectra wouldn't show it as it stands. Members can differ in their site and coverage, and their own records have the known errors."], "members": [{"member": "bare AlN(10-10)", "note": "1s of C in Pt(MeCp)Me3, bonded to 3 H and Pt; the mean of 2 at -0.24 and 1 at 0.71 in r²SCAN; counted from free Pt(MeCp)Me3's C bonded to 3 H and Pt; its own record has a doubt; its sort is unchecked against measurements", "r²SCAN": 0.08, "HSE06": 0.11, "PBEsol": -0.02}, {"member": "bare GaN(10-10)", "note": "1s of C in Pt(MeCp)Me3, bonded to 3 H and Pt; the mean of 2 at -0.32 and 1 at 0.06 in r²SCAN; counted from free Pt(MeCp)Me3's C bonded to 3 H and Pt; its own record has a doubt; its sort is unchecked against measurements", "r²SCAN": -0.2, "HSE06": -0.19, "PBEsol": -0.27}], "agreement": {"margin": 0.1, "all methods": {"on_each_member's_sign": {"agree": 1, "disagree": 0, "too_close_to_tell": 1}, "on_each_pair's_order": {"agree": 1, "disagree": 0}}, "HSE06 against r²SCAN": {"on_each_member's_sign": {"agree": 1, "disagree": 0, "too_close_to_tell": 1}, "on_each_pair's_order": {"agree": 1, "disagree": 0}, "mean_difference": 0.02, "mean_absolute_difference_as_percent_of_the_mean_size": 14.3, "mean_absolute_difference_in_changes_between_members_as_percent_of_their_mean_size": 7.1}, "PBEsol against r²SCAN": {"on_each_member's_sign": {"agree": 1, "disagree": 0, "too_close_to_tell": 1}, "on_each_pair's_order": {"agree": 1, "disagree": 0}, "mean_difference": -0.085, "mean_absolute_difference_as_percent_of_the_mean_size": 60.7, "mean_absolute_difference_in_changes_between_members_as_percent_of_their_mean_size": 10.7}}}, {"quantity": "shift from free Pt(MeCp)Me3's C bonded to 3 C and Pt, in eV", "methods_and_checks": ["Plane-wave PAW DFT in VASP 6.6.1, as the difference of total energies with and without a core hole, corrected on a surface for the hole's periodic images. Each functional takes the same structure, which r²SCAN+rVV10 in our DFT code relaxed, mostly from a learned potential's proposal. Each element's binding energies are tied to one measured line, so the functionals' agreement on their size shows little, and it's their changes between members that test them. The runs have a frozen core, and on our test molecules r²SCAN's 2p shifts of Al, Si, P and S were on average 6 to 7% larger than all-electron PySCF's, by up to 0.6 eV, and some metals' were off by as large a share or more. A small shift whose initial- and final-state parts nearly cancel can be off by a larger one. A member with unlike atoms of an element gives the sort that its note names. Unless the quantity names an element, that atom can be of another element from one member to the next, as the one that binds comes first. Outside metals each face has its own zero, its vacuum level, so a change of binding energy between faces includes that of their potentials, and spectra wouldn't show it as it stands. Members can differ in their site and coverage, and their own records have the known errors."], "members": [{"member": "bare AlN(10-10)", "note": "1s of C in Pt(MeCp)Me3, bonded to 3 C; counted from free Pt(MeCp)Me3's C bonded to 3 C and Pt; its own record has a doubt; its sort is unchecked against measurements", "r²SCAN": -1.01, "HSE06": -1.03, "PBEsol": -1.1}, {"member": "bare GaN(10-10)", "note": "1s of C in Pt(MeCp)Me3, bonded to 3 C; counted from free Pt(MeCp)Me3's C bonded to 3 C and Pt; its own record has a doubt; its sort is unchecked against measurements", "r²SCAN": -1.1, "HSE06": -1.13, "PBEsol": -1.19}], "agreement": {"margin": 0.1, "all methods": {"on_each_member's_sign": {"agree": 2, "disagree": 0}, "on_each_pair's_order": {"agree": 0, "disagree": 0, "too_close_to_tell": 1}}, "HSE06 against r²SCAN": {"on_each_member's_sign": {"agree": 2, "disagree": 0}, "on_each_pair's_order": {"agree": 0, "disagree": 0, "too_close_to_tell": 1}, "mean_difference": -0.025, "mean_absolute_difference_as_percent_of_the_mean_size": 2.4, "mean_absolute_difference_in_changes_between_members_as_percent_of_their_mean_size": null}, "PBEsol against r²SCAN": {"on_each_member's_sign": {"agree": 2, "disagree": 0}, "on_each_pair's_order": {"agree": 0, "disagree": 0, "too_close_to_tell": 1}, "mean_difference": -0.09, "mean_absolute_difference_as_percent_of_the_mean_size": 8.5, "mean_absolute_difference_in_changes_between_members_as_percent_of_their_mean_size": null}}}, {"quantity": "shift from free Pt(MeCp)Me3's C bonded to 3 H and C, in eV", "methods_and_checks": ["Plane-wave PAW DFT in VASP 6.6.1, as the difference of total energies with and without a core hole, corrected on a surface for the hole's periodic images. Each functional takes the same structure, which r²SCAN+rVV10 in our DFT code relaxed, mostly from a learned potential's proposal. Each element's binding energies are tied to one measured line, so the functionals' agreement on their size shows little, and it's their changes between members that test them. The runs have a frozen core, and on our test molecules r²SCAN's 2p shifts of Al, Si, P and S were on average 6 to 7% larger than all-electron PySCF's, by up to 0.6 eV, and some metals' were off by as large a share or more. A small shift whose initial- and final-state parts nearly cancel can be off by a larger one. A member with unlike atoms of an element gives the sort that its note names. Unless the quantity names an element, that atom can be of another element from one member to the next, as the one that binds comes first. Outside metals each face has its own zero, its vacuum level, so a change of binding energy between faces includes that of their potentials, and spectra wouldn't show it as it stands. Members can differ in their site and coverage, and their own records have the known errors."], "members": [{"member": "bare AlN(10-10)", "note": "1s of C in Pt(MeCp)Me3, bonded to 3 H and C; counted from free Pt(MeCp)Me3's C bonded to 3 H and C; its own record has a doubt; its sort is unchecked against measurements", "r²SCAN": -0.69, "HSE06": -0.7, "PBEsol": -0.75}, {"member": "bare GaN(10-10)", "note": "1s of C in Pt(MeCp)Me3, bonded to 3 H and C; counted from free Pt(MeCp)Me3's C bonded to 3 H and C; its own record has a doubt; its sort is unchecked against measurements", "r²SCAN": -0.71, "HSE06": -0.73, "PBEsol": -0.77}], "agreement": {"margin": 0.1, "all methods": {"on_each_member's_sign": {"agree": 2, "disagree": 0}, "on_each_pair's_order": {"agree": 0, "disagree": 0, "too_close_to_tell": 1}}, "HSE06 against r²SCAN": {"on_each_member's_sign": {"agree": 2, "disagree": 0}, "on_each_pair's_order": {"agree": 0, "disagree": 0, "too_close_to_tell": 1}, "mean_difference": -0.015, "mean_absolute_difference_as_percent_of_the_mean_size": 2.1, "mean_absolute_difference_in_changes_between_members_as_percent_of_their_mean_size": null}, "PBEsol against r²SCAN": {"on_each_member's_sign": {"agree": 2, "disagree": 0}, "on_each_pair's_order": {"agree": 0, "disagree": 0, "too_close_to_tell": 1}, "mean_difference": -0.06, "mean_absolute_difference_as_percent_of_the_mean_size": 8.6, "mean_absolute_difference_in_changes_between_members_as_percent_of_their_mean_size": null}}}, {"quantity": "shift from the substrate's own line, of a surface atom that the species has changed, in eV", "methods_and_checks": ["Plane-wave PAW DFT in VASP 6.6.1, as the difference of total energies with and without a core hole, corrected on a surface for the hole's periodic images. Each functional takes the same structure, which r²SCAN+rVV10 in our DFT code relaxed, mostly from a learned potential's proposal. Each element's binding energies are tied to one measured line, so the functionals' agreement on their size shows little, and it's their changes between members that test them. The runs have a frozen core, and on our test molecules r²SCAN's 2p shifts of Al, Si, P and S were on average 6 to 7% larger than all-electron PySCF's, by up to 0.6 eV, and some metals' were off by as large a share or more. A small shift whose initial- and final-state parts nearly cancel can be off by a larger one. A member with unlike atoms of an element gives the sort that its note names. Unless the quantity names an element, that atom can be of another element from one member to the next, as the one that binds comes first. Outside metals each face has its own zero, its vacuum level, so a change of binding energy between faces includes that of their potentials, and spectra wouldn't show it as it stands. Members can differ in their site and coverage, and their own records have the known errors."], "members": [{"member": "bare AlN(10-10)", "note": "2p3/2 of surface Al bonded to 3 N, and to C of the species; its own record has a doubt; its sort is unchecked against measurements", "r²SCAN": 0.0, "HSE06": 0.03, "PBEsol": 0.02}, {"member": "bare GaN(10-10)", "note": "2p3/2 of surface Ga bonded to 3 N, and to C of the species; its own record has a doubt; its sort is unchecked against measurements", "r²SCAN": -0.19, "HSE06": -0.19, "PBEsol": -0.18}], "agreement": {"margin": 0.1, "all methods": {"on_each_member's_sign": {"agree": 1, "disagree": 0, "too_close_to_tell": 1}, "on_each_pair's_order": {"agree": 1, "disagree": 0}}, "HSE06 against r²SCAN": {"on_each_member's_sign": {"agree": 1, "disagree": 0, "too_close_to_tell": 1}, "on_each_pair's_order": {"agree": 1, "disagree": 0}, "mean_difference": 0.015, "mean_absolute_difference_as_percent_of_the_mean_size": null, "mean_absolute_difference_in_changes_between_members_as_percent_of_their_mean_size": 15.8}, "PBEsol against r²SCAN": {"on_each_member's_sign": {"agree": 1, "disagree": 0, "too_close_to_tell": 1}, "on_each_pair's_order": {"agree": 1, "disagree": 0}, "mean_difference": 0.015, "mean_absolute_difference_as_percent_of_the_mean_size": null, "mean_absolute_difference_in_changes_between_members_as_percent_of_their_mean_size": 5.3}}}]}